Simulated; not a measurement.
{"formula": "ScSe2", "space_group": "C2/m", "property": "self-trapping of a carrier as a small polaron", "of": {"carrier": "hole"}, "method": {"name": "r²SCAN supercell at one k-point, searched from several distortions in PBEsol, with the carrier's self-interaction avoided by taking its energy from an orbital of the distorted, neutral cell and its forces from a run with a twentieth of it, and corrected for the cell's size", "program": "VASP 6.6.1, with our DFT code for the permittivities, and pydefect 0.10.1 for the correction", "known_error": "In 34 cases in oxides and halides, of which only three were free holes, it agreed with measurement on whether a carrier traps itself."}, "notes": ["A starting distortion around a single atom was calculated for Se and Sc."], "caution": "The crystal's structure or ground state is in some doubt; see the notes after the results.", "structure": {"cell": {"a": 14.258, "b": 3.891, "c": 5.368, "beta": 99.61}, "sites": [["Sc", "4i", 0.1761, 0, 0.2168], ["Se", "4i", 0.1872, 0, 0.7228], ["Se", "4i", 0.459, 0, 0.7884]], "relaxed_in": "r²SCAN", "starting_structure": "a calculated one from the Alexandria database"}, "values": {"trapping_energy_eV": 0.0}, "ground_state": {"method": "r²SCAN", "program": "our DFT code", "energy_above_hull_meV_per_atom": 58, "magnetic_order": "none"}, "notes_on_the_results": {"notes": ["The supercell has 48 atoms, and its images lie 9.5 Å apart. In that cell, at one mean-value k-point, away from Γ, VASP relaxed six starting distortions with PBEsol, in which none bound the hole, and then the likeliest of them with r²SCAN. In r²SCAN, at that k-point, the undistorted cell's highest filled orbital is 83% on Se and 17% on Sc, counting only what lies within spheres about the atoms.", "No self-trapped hole was found. Held on and around one Se (one with 2 Sc and 1 Se neighbours), it costs 0.23 eV more than a free hole at the valence-band top, and is on the verge of spreading out. So the trapping energy is given as 0. A large polaron, wider than the cell, isn't ruled out.", "The remaining notes are on the crystal's structure and ground state.", "In r²SCAN, a gap as narrow as this crystal's is often half the real one, or less."]}, "run_times": {"this_property": ["Our DFT code, r²SCAN single point (6 atoms, 72 k-points): 6 s on 4 vCPUs (AMD EPYC).", "Our DFT code, r²SCAN DFPT Γ-point phonons, permittivity and Born charges with their ground state (6 atoms, 162 k-points, further k-points of its own for the field's response): 33 s on 16 vCPUs (AMD EPYC).", "pydefect, finite-size charge corrections, 3 runs: 2 to 3 s each on 4 vCPUs (AMD EPYC), summing to 7 s."]}}